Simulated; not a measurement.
{"formula": "YTi2Pd9", "space_group": "P4/mmm", "property": "optical response and colour of a metal", "method": {"name": "r²SCAN", "program": "dft", "known_error": "In our tests on 21 metals, its reflectance near 633 nm missed the measured one by 4 percentage points in the median, but by 19 to 28 in copper, TiN and AuAl₂, and in an earlier test by 38 in VN."}, "notes": ["The spectrum is that of independent particles, without local fields or spin–orbit coupling. The free electrons' damping isn't calculated, but taken as 0.1 eV. The transitions between bands are smeared by 0.1 eV, and their lifetimes, which would smooth peaks and dips, are left out.", "A reflectance is a flat surface's at normal incidence, and the colour is that of its mirror reflection in daylight. They and ε are means over polarisations. The film is free-standing and has that mean ε, and the sunlight is AM1.5G. The sphere is far smaller than the wavelength, and a value for a range is a mean over photon energy. The dip is the lowest clear local minimum from 390 to 750 nm, and its place is only rough.", "The lowest plasmon is taken as the first energy at which ε₁ rises through zero with an ε₂ under 2, or under 5 if that zero is sharp. The strongest peak of energy loss can lie far higher. Over 8 eV ε₁ often grazes zero, so the plasmon can be many eV wide, and another zero could have counted. Its energy hasn't been tested against measurement."], "values": {"unscreened_plasma_energy_of_free_electrons_eV": 3.21, "least_unscreened_plasma_energy_over_polarisations_eV": 3.07, "polarisation_of_plasmon_and_onset": "none, as they are those of the mean ε", "lowest_plasmon_eV": 9.37, "interband_onset_eV": null, "reflectance_percent": {"450 nm": 56, "550 nm": 61, "633 nm": 66, "650 nm": 66}, "permittivity_at_633_nm": {"ε1": -0.72, "ε2": 44}, "dip_in_reflectance": {"wavelength_nm": 480, "reflectance_percent": 53}, "interband_ε2": {"0.5 eV": 4.8, "0.75 eV": 5.3, "1 eV": 17, "1.25 eV": 27, "1.5 eV": 44, "2 eV": 42, "3 eV": 30, "5 eV": 7.4}, "plasmonic_quality_−ε1/ε2_at_633_nm": 0.02, "colour_CIELAB": {"L*": 82, "a*": 4, "b*": 5, "C*": 6}, "sunlight_absorbed_by_an_opaque_piece_percent": 41, "daylight_through_a_10_nm_film_percent": 14, "width_of_hyperbolic_range_eV": 0.0, "absorption_of_a_small_sphere_in_water_um2_per_um3": {"400 to 700 nm": 8.9, "700 to 1350 nm": 1.9}, "mean_interband_ε2_from_800_to_2500_nm": 20}, "structure": {"cell": {"a": 3.966, "c": 11.852}, "sites": [["Y", "1a", 0, 0, 0], ["Ti", "2g", 0, 0, 0.3362], ["Pd", "1c", 0.5, 0.5, 0], ["Pd", "2e", 0, 0.5, 0.5], ["Pd", "2h", 0.5, 0.5, 0.3401], ["Pd", "4i", 0, 0.5, 0.1814]], "relaxed_in": "r²SCAN", "starting_structure": "a calculated one from the Alexandria database"}, "ground_state": {"method": "r²SCAN", "program": "dft", "energy_above_hull_meV_per_atom": 0, "magnetic_order": "none"}, "notes_on_the_results": {"notes": ["The free electrons' plasma energy is 3.21 eV (3.3 across c and 3.1 along c). The mean ε₁ first rises through zero at 0.52 eV, but with an ε₂ of 12 that is too damped to count as a plasmon. The lowest zero that is sharp, or has little loss, is the plasmon at 9.37 eV.", "Up to 8 eV, the mean ε₂ of the transitions between bands has local peaks of 50 at 1.8 eV and 30 at 3.0 eV. It is already over 1 at 0.3 eV, the lowest energy that is looked at, so no onset is given. A clear window, in which it stays under 1 just above the plasmon, is looked for only where the plasmon lies under 5 eV.", "At 633 nm, by axis, ε is −2.5 + 45i across c and 2.8 + 44i along c.", "The absorption of a small sphere of it in water has no strong, clear peak between 0.5 and 5 eV, but rises to 71 μm² per μm³ by 5 eV. The sphere's plasmon needs ε₁ near −3.5 and a small ε₂.", "From 1.92 eV to 1.99 eV, ε₁ is negative for one polarisation and positive for another. But to count as hyperbolic it has to be larger in size than ε₂ in both, and no such range is 0.05 eV wide. Within that stretch it comes nearest at 1.96 eV, where ε is −2.5 + 44i across c and 2.6 + 44i along c."]}, "run_times": {"this_property": ["r²SCAN single point with independent-particle optics (12 atoms, 324 k-points, 162-point k-mesh for the optics, 216 bands, k·p interpolation between the k-points): 3.6 min on 4 vCPUs (AMD EPYC)."]}}